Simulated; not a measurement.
{"formula": "CaYAgSe2S", "space_group": "Cmcm", "property": "elastic stiffness", "method": {"name": "r²SCAN, from the stresses under strains of about 1% with the atoms relaxed, at 0 K", "program": "dft", "known_error": "In our tests of r²SCAN on semiconductors and insulators without moments, the bulk modulus was typically 6% from the measured one (167 crystals), and the shear modulus 4%, mostly too high (57)."}, "notes": ["The constants are the independent ones, in Voigt's notation, with x along a and y in the plane of a and b.", "The first three moduli are a polycrystal's, as Hill's means of Reuss's and Voigt's bounds, and they give the sound speeds and the Debye temperature. The hydrostatic bulk modulus is a single crystal's, in the limit of zero pressure. The minimum conductivity is Cahill's estimate of what vibrations alone would carry in the same solid fully disordered, at high temperature, and isn't the crystal's.", "An elastically stable crystal can still have unstable vibrations.", "The remaining notes are on the crystal's structure and ground state.", "r²SCAN puts Cu's and Ag's filled d levels too high, so such a compound's gap is typically 0.6 to 1.1 eV too narrow, and can close."], "caution": "Some of these results are doubtful; see the notes after them.", "structure": {"cell": {"a": 4.064, "b": 13.317, "c": 10.394}, "sites": [["Ag", "4c", 0, 0.4796, 0.25], ["Ca", "4c", 0, 0.7457, 0.25], ["Y", "4a", 0, 0, 0], ["Se", "8f", 0, 0.3535, 0.06], ["S", "4c", 0, 0.0934, 0.25]], "relaxed_in": "r²SCAN", "starting_structure": "a calculated one from the Open Quantum Materials Database"}, "values": {"bulk_modulus_GPa": 55.1, "shear_modulus_GPa": 19.7, "young_modulus_GPa": 52.9, "poisson_ratio": 0.34, "elastically_stable": true, "elastic_constants_GPa": {"C11": 113, "C12": 33.5, "C13": 34.9, "C22": 94.4, "C23": 33.4, "C33": 87.8, "C44": 4.6, "C55": 25.6, "C66": 31.3}, "density_g_per_cm3": 5.04, "hydrostatic_bulk_modulus_GPa": 54.8, "bulk_modulus_bounds_GPa": [54.8, 55.4], "shear_modulus_bounds_GPa": [14.3, 25.2], "universal_anisotropy_index": 3.8, "bulk_over_shear_modulus": 2.79, "young_moduli_along_x_y_z_GPa": [93.9, 77.6, 70.7], "linear_compressibilities_along_x_y_z_per_TPa": [4.78, 6.4, 7.05], "longitudinal_sound_speed_km_per_s": 4.02, "transverse_sound_speed_km_per_s": 1.98, "mean_sound_speed_km_per_s": 2.22, "debye_temperature_K": 231, "minimum_lattice_thermal_conductivity_W_per_m_K": 0.54}, "ground_state": {"method": "r²SCAN", "program": "dft", "energy_above_hull_meV_per_atom": 73, "magnetic_order": "none"}, "notes_on_the_results": {"notes": ["The crystal is so anisotropic that its polycrystal's shear modulus, and what follows from that, is only a rough guide."]}, "run_times": {"this_property": ["r²SCAN relaxation in a fixed cell for the elastic constants, 7 runs (12 atoms, 80 k-points): from 11 s (3 steps) to 22 s (5 steps) on 16 vCPUs (AMD EPYC), summing to 2.1 min."]}}